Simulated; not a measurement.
{"formula": "Cu2SiTe3", "space_group": "Cc", "property": "surface energy and band edges", "of": {"face": "(1 1 -1)", "terminations": ["half a plane of Cu, with Te at 0.44 Å beneath it as cut", "half a plane of Cu, with 2 Te at 1.32 Å beneath it as cut"]}, "method": {"name": "r²SCAN+rVV10 on a slab", "program": "dft"}, "notes": ["The cut leaves half of one plane on each side, and a face that ends in a whole plane can have very different values.", "The cut breaks 8.6 Cu–Te (2.53 to 2.55 Å) and 1.7 Si–Te (2.60 Å) bonds per nm², for the two new faces together.", "The slab's two sides differ, so its energy and stress are their means, and any pair of numbers is in the order of the terminations.", "The slab is bare and stoichiometric. A learned potential (PET-OMat) chose its cut.", "The values leave out spin–orbit coupling.", "The remaining notes are on the crystal's structure and ground state.", "The ground state's two gaps alone don't show whether spin–orbit coupling has inverted the bands.", "r²SCAN+rVV10 puts Cu's and Ag's filled d levels too high, so such a compound's gap is typically 0.6 to 1.1 eV too narrow, and can close.", "With spin–orbit coupling a gap in r²SCAN+rVV10 is usually too narrow, unless the bands are inverted, so it needn't be nearer the real one than the gap without."], "caution": "Some of these results are doubtful; see the notes after them.", "structure": {"cell": {"a": 7.191, "b": 12.532, "c": 7.208, "beta": 108.97}, "sites": [["Cu", "4a", 0, 0.0851, 0], ["Cu", "4a", 0.0127, 0.2534, 0.5045], ["Si", "4a", 0.0219, 0.415, 0.0201], ["Te", "4a", 0.3799, 0.084, 0.1345], ["Te", "4a", 0.3858, 0.2481, 0.6329], ["Te", "4a", 0.391, 0.4151, 0.1265]], "relaxed_in": "r²SCAN+rVV10", "starting_structure": "a calculated one from the Materials Project", "slab": {"atoms": 36, "thickness_A": 15.9, "surface_cell": {"a": 7.22, "b": 8.36, "gamma": 73.2}}}, "values": {"mean_surface_energy_J_per_m2": null, "ionisation_energy_eV": null, "electron_affinity_eV": null}, "ground_state": {"method": "r²SCAN+rVV10", "program": "dft", "energy_above_hull_meV_per_atom": 21, "magnetic_order": "none"}, "notes_on_the_results": {"notes": ["As cut, the slab has an electric field inside, from a polar cut or from charge that passes between its sides, and it wasn't relaxed. Another termination of this face needn't have one. Such a field tilts a slab's levels, and makes its energy depend on its thickness. So its figures are unreliable, and none is given as a value.", "The remaining notes are on the crystal's structure and ground state.", "Only estimates put some other structures of this formula higher, so one may still be lower. They rest on stored DFT results in the DFT code's r²SCAN, shifted by a fit to the scale of the DFT code's r²SCAN+rVV10. Only the shift depends on structures that a learned potential relaxed."], "on_the_method": {"known_error": "None applies, since it gives no value."}}, "run_times": {"this_property": ["The learned potential PET-OMat, first guess at the structure, which DFT may not use (12 atoms): 11 s on 4 vCPUs (AMD EPYC).", "The learned potential PET-OMat, screening and relaxations of candidate slabs, 5 runs (at most 128 atoms): from 68 s (1 face) to 6.2 min (15 faces) on 16 vCPUs (AMD EPYC), summing to 12 min.", "r²SCAN+rVV10 single point, 8 runs: from 26 s (12 atoms, 80 k-points) to 12 min (12 atoms, 704 k-points) on 4 vCPUs, summing to 28 min.", "r²SCAN+rVV10 single point, 25 runs: from 15 s (24 atoms, 9 k-points, cell with vacuum) to 9.6 min (120 atoms, 24 k-points, cell with vacuum) on 16 vCPUs, summing to 54 min.", "r²SCAN+rVV10 single point, 2 runs (cell with vacuum): 5 s (72 atoms, 8 k-points) and 6 s (36 atoms, 48 k-points) on one H100 GPU.", "r²SCAN+rVV10 single point, 5 runs: from 51 s (24 atoms, 48 k-points) to 1.8 min (12 atoms, 640 k-points) on 4 vCPUs, summing to 6.0 min.", "r²SCAN+rVV10 relaxation in a fixed cell (24 atoms, 16 k-points, cell with vacuum, 5 steps): 1.7 min on 4 vCPUs (AMD EPYC 9R45).", "r²SCAN+rVV10 relaxation in a fixed cell, 12 runs (cell with vacuum): from 39 s (24 atoms, 12 k-points, 6 steps) to 12 min (120 atoms, 12 k-points, 8 steps) on 16 vCPUs, summing to 35 min.", "r²SCAN+rVV10 single point with band energies, 3 runs (36 atoms, bands at 20 k-points, cell with vacuum): from 51 s (16 k-points) to 2.6 min (56 k-points) on 16 vCPUs (AMD EPYC), summing to 4.5 min.", "r²SCAN+rVV10 single point with band energies, 2 runs (12 atoms, bands at 1 k-point): 16 s (4×4×4 k-mesh) and 19 s (60 k-points) on 4 vCPUs (AMD EPYC).", "HSE06 single point with band energies (12 atoms, 60 k-points, bands at 4 k-points): 56 s on 16 vCPUs (AMD EPYC).", "HSE06 single point (12 atoms, 60 k-points): 3.5 min on 16 vCPUs (AMD EPYC).", "HSE06 single point, 5 runs (cell with vacuum): from 75 s (24 atoms, 9 k-points) to 17 min (72 atoms, 6 k-points) on 16 vCPUs (AMD EPYC), summing to 26 min.", "Together these used 38 vCPU-hours and 11 s of an H100.", "These runs were for 9 cuts of its faces together."]}}